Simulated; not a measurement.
{"formula": "LaP5", "space_group": "P2_1/m", "property": "lattice thermal conductivity", "of": {"temperature_K": 600}, "method": {"name": "the phonons' Boltzmann equation with three-phonon, four-phonon and isotope scattering, and wave-like tunnelling between branches, on forces from r²SCAN", "program": "The DFT code, phono3py 4.13 and FourPhonon 1.3, with our own scripts for the force constants", "known_error": "In our test of r²SCAN near 300 K on 44 crystals that are bonded in three dimensions, it lay typically 13% above single crystals' measured values and 50% above polycrystals', and one in ten was off by a factor of 2."}, "notes": ["The conductivity is a mean over directions, for the perfect lattice as it is at 0 K, whether or not that survives to this temperature.", "The force constants were fitted to the forces in 70 randomly displaced supercells, with Born charges found by perturbation theory with r²SCAN.", "The strongest bonds set the cubic forces' share, which says little of a loosely held atom.", "The carriers' medians are weighted by the heat that each mode carries, and that of the free path needn't be the product of the other two. These medians follow whichever modes still carry the heat, so more scattering can raise them.", "The carriers' speed along a direction is only its part that way, and the figures that name no direction are of the mean.", "Branches are counted from the lowest at each wavevector.", "The phonons' mesh has 275 wavevectors, and a listed mode's share of the heat is that of all its equivalent wavevectors together. The modes nearest Γ also stand for the longer waves that the mesh misses, so their shares, and those of the lowest frequencies, depend on the mesh. The four-phonon rates are sampled at random, so the lifetime and share of a mode that is scattered mostly that way can be far off.", "Tunnelling between branches is in the conductivity, and is left out of the shares of the heat and of the medians.", "An element's sites are numbered in the order in which the structure lists them.", "Wavevectors q are in the reciprocal axes of the conventional cell."], "caution": "The crystal's structure or ground state is in some doubt; see the notes after the results.", "values": {"conductivity_W_per_m_K": 1.3, "conductivity_by_axis_W_per_m_K": {"a": 1.4, "b": 1.8, "c": 0.89}, "principal_conductivities_W_per_m_K": [0.54, 1.5, 1.8], "isotopically_pure_conductivity_W_per_m_K": 1.3, "conductivity_in_100_nm_grains_W_per_m_K": 1.1, "conductivity_by_axis_within_one_100_nm_grain_W_per_m_K": {"a": 1.2, "b": 1.6, "c": 0.74}, "frequency_below_which_heat_is_carried_in_100_nm_grains_cm-1": {"50%": 65, "90%": 172}, "percent_of_heat_by_the_lowest_three_branches_in_100_nm_grains": 36, "lattice_thermal_diffusivity_mm2_per_s": 0.71, "isochoric_heat_capacity_MJ_per_m3_K": 1.82, "heat_carriers": {"median_free_path_nm": 8.9, "median_speed_km_per_s": 2.4, "median_lifetime_ps": 3.4, "percent_of_heat_capacity_that_carries_half_the_heat": 0.96}, "heat_carriers_along_the_best_direction": {"median_speed_km_per_s": 1.9, "median_lifetime_ps": 2.8, "percent_of_heat_capacity_that_carries_half_the_heat": 1.1}, "heat_carriers_along_the_worst_direction": {"median_speed_km_per_s": 1.2, "median_lifetime_ps": 3.6, "percent_of_heat_capacity_that_carries_half_the_heat": 0.56}, "frequency_below_which_heat_is_carried_cm-1": {"50%": 54, "90%": 158}, "percent_of_heat_by_frequency_cm-1": {"0 to 50": 48, "50 to 100": 29, "100 to 150": 11, "150 to 200": 4, "200 to 250": 2, "250 to 300": 3, "over 300": 2}, "percent_of_heat_by_branch": {"1": 15, "2": 21, "3": 7, "4": 10, "5": 5, "6": 4, "7 to 72": 38}, "modes_that_carry_the_most_heat": [{"branch": 2, "at": "q = (0, 1/5, 0)", "equivalent_wavevectors": 2, "frequency_cm-1": 23, "speed_km_per_s": 3.3, "lifetime_ps": 30, "percent_of_heat": 3.8}, {"branch": 2, "at": "q = (1/11, 1/5, 0)", "equivalent_wavevectors": 4, "frequency_cm-1": 32, "speed_km_per_s": 3.4, "lifetime_ps": 15, "percent_of_heat": 3.1}, {"branch": 2, "at": "q = (0, 0, 1/5)", "equivalent_wavevectors": 2, "frequency_cm-1": 19, "speed_km_per_s": 2.9, "lifetime_ps": 30, "percent_of_heat": 2.7}, {"branch": 2, "at": "q = (0, 1/5, 1/5)", "equivalent_wavevectors": 4, "frequency_cm-1": 30, "speed_km_per_s": 2.9, "lifetime_ps": 16, "percent_of_heat": 2.5}, {"branch": 2, "at": "q = (1/11, 0, 0)", "equivalent_wavevectors": 2, "frequency_cm-1": 15, "speed_km_per_s": 2.9, "lifetime_ps": 29, "percent_of_heat": 2.1}, {"branch": 4, "at": "q = (0, 1/5, 0)", "equivalent_wavevectors": 2, "frequency_cm-1": 42, "speed_km_per_s": 5.1, "lifetime_ps": 6.6, "percent_of_heat": 1.9}, {"branch": 3, "at": "q = (0, 0, 1/5)", "equivalent_wavevectors": 2, "frequency_cm-1": 26, "speed_km_per_s": 4.5, "lifetime_ps": 8.9, "percent_of_heat": 1.9}, {"branch": 1, "at": "q = (1/11, 1/5, −1/5)", "equivalent_wavevectors": 4, "frequency_cm-1": 23, "speed_km_per_s": 2.8, "lifetime_ps": 12, "percent_of_heat": 1.7}], "heat_capacity_weighted_anharmonic_linewidth_percent_of_frequency": 3.7, "cubic_forces_at_classical_thermal_displacements_percent_of_harmonic": 24, "four_phonon_percent_of_heat_carrying_phonons_scattering": 16, "tunnelling_percent_of_conductivity": 20}, "structure": {"cell": {"a": 5.575, "b": 9.707, "c": 10.023, "beta": 104.26}, "sites": [["La", "2e", 0.1183, 0.25, 0.473], ["La", "2e", 0.1465, 0.25, 0.9951], ["P", "2e", 0.5623, 0.25, 0.344], ["P", "2e", 0.588, 0.25, 0.8557], ["P", "4f", 0.0848, 0.5337, 0.842], ["P", "4f", 0.1293, 0.5409, 0.361], ["P", "4f", 0.444, 0.5846, 0.8089], ["P", "4f", 0.4719, 0.5933, 0.3095]], "relaxed_in": "r²SCAN", "starting_structure": "a calculated one from the Materials Project"}, "ground_state": {"method": "r²SCAN", "program": "dft", "energy_above_hull_meV_per_atom": 0, "magnetic_order": "none"}, "notes_on_the_results": {"notes": ["The direction of the lowest principal value lies 22° from the normal to a and b.", "The conductivity would be 19% higher without four-phonon scattering, and 1% lower in the relaxation-time approximation.", "Our own correction for the longest sound waves, which phono3py's mesh samples poorly, gives 11% of the conductivity.", "The grains' walls are taken to scatter every phonon. The conductivity in grains includes 0.25 W/(m K) of tunnelling, which was calculated again with the walls' scattering added to the modes' widths. The values by axis within one grain include tunnelling.", "Tunnelling isn't calculated again for the mean values without four-phonon scattering and with one isotope of each element, but is held at 0.25 W/(m K).", "By the fitted force constants, the lowest optical mode at Γ is 35 cm⁻¹, with 56% of its kinetic energy on La (34% on La1 and 22% on La2) and 44% on P (14% on P4 and 13% on P3); and the lowest mode of the waves that double the cell, at q = (0, 0, 1/2), is 20 cm⁻¹, with 58% of its kinetic energy on La (32% on La1 and 26% on La2) and 42% on P (13% on P3 and 11% on P4). Under 40 cm⁻¹ the fit can be off by tens of cm⁻¹, and can hide a weak instability. A mode can be low because its atoms are heavy, so these shares needn't show which atom is held most loosely.", "A separate calculation of its harmonic spectrum, by frozen waves, found no imaginary mode at its own wavevectors.", "The remaining notes are on the crystal's structure and ground state.", "In r²SCAN, a gap as narrow as this crystal's is often half the real one, or less."]}, "run_times": {"this_property": ["Drawing of randomly displaced supercells: 3 s on 4 vCPUs (Intel Xeon).", "r²SCAN single point, 74 runs: from 26 s (72 atoms, 15 k-points) to 2.8 min (120 atoms, 32 k-points) on 16 vCPUs (AMD EPYC), summing to 73 min.", "r²SCAN DFPT permittivity and Born charges with their ground state (24 atoms, 72 k-points, further k-points of its own for the field's response): 3.7 min on 16 vCPUs (AMD EPYC).", "phono3py and FourPhonon, phonon Boltzmann transport with three-phonon scattering and randomly sampled four-phonon processes, after a fit of force constants to given forces (24 atoms, 275 three-phonon q-points): 5.9 min on 16 vCPUs (AMD EPYC).", "Together these used 22 vCPU-hours."]}}